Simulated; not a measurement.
{"formula": "HfZr2NbO", "space_group": "P4/mmm", "property": "optical response and colour of a metal", "method": {"name": "r²SCAN", "program": "dft", "known_error": "In our tests on 21 metals, its reflectance near 633 nm missed the measured one by 4 percentage points in the median, but by 19 to 28 in copper, TiN and AuAl₂, and in an earlier test by 38 in VN."}, "notes": ["The spectrum is that of independent particles, without local fields or spin–orbit coupling. The free electrons' damping isn't calculated, but taken as 0.1 eV. The transitions between bands are smeared by 0.1 eV, and their lifetimes, which would smooth peaks and dips, are left out.", "A reflectance is a flat surface's at normal incidence, and the colour is that of its mirror reflection in daylight. They and ε are means over polarisations. The film is free-standing and has that mean ε, and the sunlight is AM1.5G. The sphere is far smaller than the wavelength, and a value for a range is a mean over photon energy.", "The lowest plasmon is taken as the first energy at which ε₁ rises through zero with an ε₂ under 2, or under 5 if that zero is sharp. The strongest peak of energy loss can lie far higher. Over 8 eV ε₁ often grazes zero, so the plasmon can be many eV wide, and another zero could have counted. Its energy hasn't been tested against measurement."], "values": {"unscreened_plasma_energy_of_free_electrons_eV": 4.62, "least_unscreened_plasma_energy_over_polarisations_eV": 4.55, "polarisation_of_plasmon_and_onset": "none, as they are those of the mean ε", "lowest_plasmon_eV": 9.48, "interband_onset_eV": null, "reflectance_percent": {"450 nm": 53, "550 nm": 58, "633 nm": 60, "650 nm": 60}, "permittivity_at_633_nm": {"ε1": -4.7, "ε2": 24}, "interband_ε2": {"0.5 eV": 38, "0.75 eV": 46, "1 eV": 47, "1.25 eV": 44, "1.5 eV": 29, "2 eV": 23, "3 eV": 14, "5 eV": 10}, "plasmonic_quality_−ε1/ε2_at_633_nm": 0.2, "colour_CIELAB": {"L*": 81, "a*": 0, "b*": 5, "C*": 5}, "sunlight_absorbed_by_an_opaque_piece_percent": 38, "daylight_through_a_10_nm_film_percent": 22, "width_of_hyperbolic_range_eV": 0.0, "absorption_of_a_small_sphere_in_water_um2_per_um3": {"400 to 700 nm": 15, "700 to 1350 nm": 4.2}, "mean_interband_ε2_from_800_to_2500_nm": 42}, "structure": {"cell": {"a": 4.519, "c": 4.38}, "sites": [["Hf", "1a", 0, 0, 0], ["Zr", "2e", 0, 0.5, 0.5], ["Nb", "1c", 0.5, 0.5, 0], ["O", "1b", 0, 0, 0.5]], "relaxed_in": "r²SCAN", "starting_structure": "a calculated one from the Alexandria database"}, "ground_state": {"method": "r²SCAN", "program": "dft", "energy_above_hull_meV_per_atom": 93, "magnetic_order": "none"}, "notes_on_the_results": {"notes": ["The free electrons' plasma energy is 4.62 eV (4.5 across c and 4.8 along c). The mean ε₁ first rises through zero at 0.70 eV, but with an ε₂ of 49 that is too damped to count as a plasmon. The lowest zero that is sharp, or has little loss, is the plasmon at 9.48 eV.", "Up to 8 eV, the mean ε₂ of the transitions between bands has local peaks of 48 at 1.0 eV and 11 at 4.9 eV. It is already over 1 at 0.3 eV, the lowest energy that is looked at, so no onset is given. A clear window, in which it stays under 1 just above the plasmon, is looked for only where the plasmon lies under 5 eV.", "At 633 nm, depending on the polarisation, it reflects 61% across c and 58% along c, a contrast of 3 points.", "Between 0.5 and 5 eV, a small sphere of it in water absorbs with its most prominent peak at 4.32 eV, where its cross-section for each volume is 55 μm² per μm³ and ε is −1.3 + 7.7i for the polarisation that absorbs most. The sphere's plasmon needs ε₁ near −3.5 and a small ε₂.", "From 0.83 eV to 1.18 eV, ε₁ is negative for one polarisation and positive for another, and that is the widest of several such stretches. But to count as hyperbolic it has to be larger in size than ε₂ in both, and no such range is 0.05 eV wide. Within that stretch it comes nearest at 1.12 eV, where ε is −5.7 + 51i across c and 5.7 + 50i along c."]}, "run_times": {"this_property": ["r²SCAN single point with independent-particle optics (5 atoms, 640 k-points, 320-point k-mesh for the optics, 83 bands, k·p interpolation between the k-points): 45 s on 4 vCPUs (Intel Xeon)."]}}